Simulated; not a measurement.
{"formula": "Cu2MgSiSe4", "space_group": "Pmn2_1", "property": "lattice thermal conductivity", "of": {"temperature_K": 300}, "method": {"name": "the phonons' Boltzmann equation with three-phonon, four-phonon and isotope scattering, and wave-like tunnelling between branches, on forces from r²SCAN", "program": "The DFT code, phono3py 4.13 and FourPhonon 1.3, with our own scripts for the force constants", "known_error": "In our test of r²SCAN near 300 K on 44 crystals that are bonded in three dimensions, it lay typically 13% above single crystals' measured values and 50% above polycrystals', and one in ten was off by a factor of 2."}, "notes": ["The conductivity is a mean over directions, for the perfect lattice as it is at 0 K, whether or not that survives to this temperature.", "The force constants were fitted to the forces in 86 randomly displaced supercells, with Born charges found by perturbation theory with r²SCAN.", "The strongest bonds set the cubic forces' share, which says little of a loosely held atom.", "The carriers' medians are weighted by the heat that each mode carries, and that of the free path needn't be the product of the other two. These medians follow whichever modes still carry the heat, so more scattering can raise them.", "Branches are counted from the lowest at each wavevector.", "The phonons' mesh has 441 wavevectors, and a listed mode's share of the heat is that of all its equivalent wavevectors together. The modes nearest Γ also stand for the longer waves that the mesh misses, so their shares, and those of the lowest frequencies, depend on the mesh.", "Tunnelling between branches is in the conductivity, and is left out of the shares of the heat and of the medians. Tunnelling isn't calculated again for any figure in grains, with one isotope or without four-phonon scattering.", "The grains' walls are taken to scatter every phonon.", "Wavevectors q are in the reciprocal axes of the conventional cell.", "The remaining notes are on the crystal's structure and ground state.", "r²SCAN puts Cu's and Ag's filled d levels too high, so such a compound's gap is typically 0.6 to 1.1 eV too narrow, and can close."], "structure": {"cell": {"a": 7.955, "b": 6.782, "c": 6.514}, "sites": [["Cu", "4b", 0.2474, 0.177, 0], ["Mg", "2a", 0, 0.3461, 0.4889], ["Si", "2a", 0, 0.6764, 0.9913], ["Se", "2a", 0, 0.3533, 0.8868], ["Se", "2a", 0, 0.6967, 0.344], ["Se", "4b", 0.2315, 0.8409, 0.8678]], "relaxed_in": "r²SCAN", "starting_structure": "a measured one from the Crystallography Open Database"}, "values": {"conductivity_W_per_m_K": 3.5, "conductivity_by_axis_W_per_m_K": {"a": 3.7, "b": 3.1, "c": 3.6}, "isotopically_pure_conductivity_W_per_m_K": 3.5, "conductivity_in_100_nm_grains_W_per_m_K": 1.7, "lattice_thermal_diffusivity_mm2_per_s": 2.0, "isochoric_heat_capacity_MJ_per_m3_K": 1.74, "heat_carriers": {"median_free_path_nm": 130, "median_speed_km_per_s": 2.1, "median_lifetime_ps": 41, "percent_of_heat_capacity_that_carries_half_the_heat": 0.32}, "frequency_below_which_heat_is_carried_cm-1": {"50%": 30, "90%": 66}, "percent_of_heat_by_frequency_cm-1": {"0 to 20": 23, "20 to 40": 48, "40 to 60": 17, "60 to 80": 4, "80 to 100": 2, "100 to 120": 2, "over 120": 4}, "percent_of_heat_by_branch": {"1": 31, "2": 34, "3": 21, "4": 2, "5": 1, "6": 1, "7 to 48": 11}, "modes_that_carry_the_most_heat": [{"branch": 2, "at": "q = (1/7, 0, 0)", "equivalent_wavevectors": 2, "frequency_cm-1": 14, "speed_km_per_s": 2.2, "lifetime_ps": 300, "percent_of_heat": 4.2}, {"branch": 3, "at": "q = (0, 0, 1/9)", "equivalent_wavevectors": 2, "frequency_cm-1": 29, "speed_km_per_s": 4.9, "lifetime_ps": 54, "percent_of_heat": 3.3}, {"branch": 3, "at": "q = (1/7, 0, 0)", "equivalent_wavevectors": 2, "frequency_cm-1": 27, "speed_km_per_s": 4.3, "lifetime_ps": 61, "percent_of_heat": 3.2}, {"branch": 2, "at": "q = (1/7, 0, 1/9)", "equivalent_wavevectors": 4, "frequency_cm-1": 22, "speed_km_per_s": 2.5, "lifetime_ps": 100, "percent_of_heat": 3.1}, {"branch": 3, "at": "q = (0, 1/7, 1/9)", "equivalent_wavevectors": 4, "frequency_cm-1": 40, "speed_km_per_s": 4.2, "lifetime_ps": 32, "percent_of_heat": 3.0}, {"branch": 1, "at": "q = (0, 0, 1/9)", "equivalent_wavevectors": 2, "frequency_cm-1": 12, "speed_km_per_s": 2.0, "lifetime_ps": 280, "percent_of_heat": 3.0}, {"branch": 3, "at": "q = (0, 1/7, 0)", "equivalent_wavevectors": 2, "frequency_cm-1": 32, "speed_km_per_s": 4.3, "lifetime_ps": 41, "percent_of_heat": 2.7}, {"branch": 3, "at": "q = (1/7, 0, 1/9)", "equivalent_wavevectors": 4, "frequency_cm-1": 37, "speed_km_per_s": 4.2, "lifetime_ps": 33, "percent_of_heat": 2.7}], "heat_capacity_weighted_anharmonic_linewidth_percent_of_frequency": 2.3, "cubic_forces_at_classical_thermal_displacements_percent_of_harmonic": 22, "four_phonon_percent_of_heat_carrying_phonons_scattering": 14, "tunnelling_percent_of_conductivity": 4}, "ground_state": {"method": "r²SCAN", "program": "dft", "energy_above_hull_meV_per_atom": 14, "magnetic_order": "none"}, "notes_on_the_results": {"notes": ["The conductivity would be 17% higher without four-phonon scattering, and 1% lower in the relaxation-time approximation.", "Our own correction for the longest sound waves, which phono3py's mesh samples poorly, gives 19% of the conductivity.", "A separate calculation of its harmonic spectrum, by frozen waves, found no imaginary mode at its own wavevectors."]}, "run_times": {"this_property": ["Drawing of randomly displaced supercells: 2 s on 4 vCPUs (Intel Xeon).", "r²SCAN single point, 90 runs: from 10 s (64 atoms, 4 k-points) to 74 s (80 atoms, 12 k-points) on 16 vCPUs, summing to 42 min.", "r²SCAN DFPT permittivity and Born charges with their ground state (16 atoms, 72 k-points, further k-points of its own for the field's response): 7 s on one H100 GPU.", "phono3py and FourPhonon, phonon Boltzmann transport with three-phonon scattering and randomly sampled four-phonon processes, after a fit of force constants to given forces (16 atoms, 441 three-phonon q-points): 2.4 min on 16 vCPUs (AMD EPYC).", "Together these used 12 vCPU-hours and 7 s of an H100."]}}